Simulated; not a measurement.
{"formula": "Cr5S6", "space_group": "P-31c", "property": "surface energy and work function", "of": {"face": "(0 0 0 1)", "termination": "half a plane of Cr, with Cr at 0.09 Å and 3 S at 1.39 Å beneath it as cut"}, "method": {"name": "r²SCAN on a slab", "program": "dft"}, "notes": ["The cut leaves half of one plane on each side, and a face that ends in a whole plane can have very different values.", "The cut breaks 28.6 Cr–S (2.44 to 2.46 Å) and 9.5 Cr–Cr (2.91 to 2.99 Å) bonds per nm², for the two new faces together.", "The slab is bare and stoichiometric. A learned potential (PET-OMat) chose its cut and starting positions, from which r²SCAN relaxed it.", "The remaining notes are on the crystal's structure and ground state.", "Without a U, r²SCAN can turn an insulating sulfide or selenide with moments into a metal, as r²SCAN did GaV₄S₈ in our tests, though most such metals had no gap in HSE06 either.", "r²SCAN can give a metal moments that are too large, or that the real one lacks, and can choose the wrong order.", "r²SCAN's large moments on Cr made several metals' volumes over 5% too large in our tests."], "caution": "Some of these results are doubtful; see the notes after them.", "structure": {"cell": {"a": 6.026, "c": 11.624}, "sites": [["Cr", "2a", 0, 0, 0.25], ["Cr", "2b", 0, 0, 0], ["Cr", "2c", "1/3", "2/3", 0.25], ["Cr", "4f", "1/3", "2/3", -0.0075], ["S", "12i", 0.0093, 0.3382, 0.1195]], "relaxed_in": "r²SCAN", "starting_structure": "a measured one from the Crystallography Open Database", "slab": {"atoms": 44, "thickness_A": 11.6, "surface_cell": {"a": 6.03, "b": 10.44, "gamma": 90.0}}}, "values": {"surface_energy_J_per_m2": null, "work_function_eV": null}, "ground_state": {"method": "r²SCAN", "program": "dft", "energy_above_hull_meV_per_atom": 0, "magnetic_order": "ferrimagnetic"}, "notes_on_the_results": {"notes": ["The slab, or the cell that it's set against, may not have kept the crystal's state of spins and orbitals. So its figures are unreliable, and none is given as a value.", "The remaining notes are on the crystal's structure and ground state.", "The Cr ions lie on a symmetry axis and, by a rough count from the net moment, may have their d level partly filled, and no run started from a Jahn–Teller distortion that alternates from ion to ion. So r²SCAN could have missed a gap that needs such a distortion, or an order of the orbitals or charges."], "on_the_method": {"known_error": "None applies, since it gives no value."}}, "run_times": {"this_property": ["The learned potential PET-OMat, first guess at the structure, which DFT may not use (22 atoms): 8 s on 4 vCPUs (Intel Xeon).", "The learned potential PET-OMat, screening and relaxations of candidate slabs, 4 runs: from 44 s (at most 96 atoms, 1 face) to 3.8 min (at most 96 atoms, 11 faces) on 16 vCPUs, summing to 6.6 min.", "r²SCAN relaxation in a fixed cell, 3 runs (spin-polarised, cell with vacuum): from 1.7 min (44 atoms, 24 k-points, 6 steps) to 3.2 min (110 atoms, 12 k-points, 5 steps) on 16 vCPUs (AMD EPYC), summing to 6.8 min.", "r²SCAN single point, 5 runs (spin-polarised): from 2.0 min (44 atoms, 45 k-points, cell with vacuum) to 5.6 min (110 atoms, 24 k-points, cell with vacuum) on 16 vCPUs, summing to 17 min.", "r²SCAN single point (22 atoms, 744 k-points, spin-polarised): 14 s on one H100 GPU.", "Together these used 8.1 vCPU-hours and 14 s of an H100.", "These runs were for 3 cuts of its faces together."]}}